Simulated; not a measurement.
{"material": "amorphous Si₉₃Al₇ oxynitride with 48% N", "nominal_atomic_percent": {"Al": 2.71, "N": 29.43, "O": 31.88, "Si": 35.98}, "how_its_cells_were_made": "The learned potential PET-MAD-S 1.6 cooled 6 melts of about 97 atoms (starting temperature 3900 to 4300 K) at 86 to 94 K/ps, with its pressure corrected to DFT's, to 45% of their starting temperature, and then to 300 K in a few ps. VASP, in r²SCAN+rVV10 without spin, then relaxed each glass's atoms and volume at 0 K. Springs kept the hot anions from pairing. So fast a quench leaves more disorder than a real glass has, and the composition may really crystallise or unmix.", "cell": "Number 6 of 6. One cell's values scatter about the glass's.", "atoms_in_the_cell": {"Al": 3, "N": 29, "O": 31, "Si": 35}, "structure": {"method": "A learned potential's quench, last relaxed in r²SCAN+rVV10 by our DFT code.", "cubic_cell_side_angstrom": 10.652, "positions_angstrom": {"Al": [[3.08, 4.57, 5.71], [9.62, 8.46, 5.18], [2.3, 1.98, 7.92]], "N": [[0.72, 0.91, 8.08], [6.46, 10.16, 8.8], [1.62, 4.32, 4.34], [3.13, 8.1, 5.89], [1.77, 5.79, 6.51], [8.47, 1.19, 8.81], [1.25, 8.27, 8.07], [6.71, 0.99, 0.51], [9.53, 6.27, 8.01], [6.58, 3.07, 2.15], [0.19, 8.42, 1.84], [3.34, 4.5, 1.98], [8.51, 9.96, 0.53], [3.96, 1.7, 8.69], [9.45, 7.64, 10.03], [2.15, 3.38, 9.21], [2.38, 6.98, 3.32], [10.4, 1.94, 4.39], [9.03, 2.12, 6.68], [0.65, 5.67, 2.15], [4.76, 3.18, 0.23], [6.67, 6.33, 9.0], [6.59, 9.82, 2.9], [9.98, 4.47, 5.85], [4.18, 10.34, 4.77], [4.28, 5.59, 4.91], [10.62, 6.99, 4.55], [9.26, 9.78, 3.86], [4.59, 0.96, 2.19]], "O": [[0.18, 0.5, 2.17], [6.07, 5.42, 1.38], [1.53, 9.77, 3.88], [7.44, 4.04, 10.29], [2.32, 1.65, 4.02], [6.19, 1.44, 4.26], [2.05, 10.65, 6.25], [10.46, 4.08, 0.05], [7.88, 4.26, 7.72], [3.81, 6.7, 8.04], [4.94, 8.24, 9.73], [8.28, 7.87, 2.09], [4.27, 10.43, 10.48], [10.36, 3.58, 8.34], [8.06, 8.34, 7.75], [8.04, 3.29, 4.47], [4.26, 5.76, 10.33], [7.92, 7.93, 4.83], [10.24, 9.51, 6.44], [6.17, 2.03, 7.05], [5.78, 8.74, 6.42], [1.08, 5.91, 9.38], [0.49, 3.1, 2.25], [3.97, 9.8, 7.78], [2.6, 1.58, 0.47], [8.76, 4.61, 1.88], [8.34, 1.26, 2.71], [3.5, 3.05, 6.61], [7.57, 10.6, 6.42], [2.47, 9.84, 1.53], [5.4, 4.09, 8.32]], "Si": [[7.28, 4.37, 1.25], [9.3, 8.44, 0.93], [0.87, 9.94, 7.26], [7.49, 0.05, 1.69], [7.23, 2.37, 3.48], [9.4, 2.97, 5.3], [4.27, 9.3, 6.23], [2.5, 0.15, 4.68], [0.12, 7.15, 8.91], [5.57, 2.07, 1.21], [10.37, 4.4, 1.62], [7.63, 1.35, 7.24], [3.38, 2.58, 10.07], [2.47, 7.19, 7.24], [9.39, 4.71, 7.42], [1.13, 2.75, 3.71], [2.25, 5.3, 2.83], [6.82, 4.62, 8.89], [4.82, 2.7, 7.66], [9.92, 1.81, 8.1], [0.83, 4.3, 9.51], [7.89, 8.77, 3.46], [6.96, 9.4, 7.3], [5.33, 0.21, 3.57], [3.4, 6.92, 4.67], [0.57, 5.55, 5.31], [7.6, 0.22, 9.91], [0.64, 7.15, 2.97], [1.06, 9.79, 2.3], [4.84, 9.75, 9.17], [4.91, 6.73, 9.23], [9.78, 0.64, 3.43], [3.45, 0.35, 1.06], [4.56, 4.8, 0.95], [8.22, 7.13, 8.8]]}}, "density": {"method": "The volume that VASP's r²SCAN+rVV10 gave after the learned potential's quench.", "known_error": "It was 4% from the measured density (root mean square) in 45 oxide glasses and dense films.", "g_per_cm3": 2.7}, "thermal_conductivity": {"method": "Calculated by the harmonic theory of Allen and Feldman, in r²SCAN+rVV10 without spin, by our plane-wave PAW DFT code. That relaxed the cell's atoms again at its volume, to 0.003 eV/Å, and found its force constants by perturbation theory, at 500 eV and Γ. They were interpolated to 4×4×4 wavevectors, with the long-ranged forces of the Born charges. A mode's diffusivity sums its couplings to the others by the heat flux, and we gave that sum's delta function a Gaussian's standard deviation of 1.7 meV, which is four spacings of the lower half of the modes. The modes have Bose–Einstein statistics, and the structure is frozen at every temperature. Anharmonicity, the long free paths of sound waves, any electrons' heat and a film's interfaces are left out.", "known_error": "It usually reads low, and it failed its check on films. For about 55 bulk oxide glasses at room temperature, it gave a median 0.8 of the measured value, and 0.65 to 1.1 for eight in ten. About a quarter of those were measured as diffusivities, which we multiplied by our own heat capacities. For 19 oxide and nitride films the median was 0.8 too, but that range was 0.5 to 1.6, and it predicted the changes between one laboratory's films no better than assuming none. In–Zn and In–Ga–Zn oxides read 0.45 to 0.75, and no oxide of Hf or Zr could be checked. Other temperatures are nearly unchecked, and the cold values can be much lower still, as Si₃N₄'s was at 100 K.", "cautions": ["Some of these results are doubtful; see the notes after them."], "at_300_k_w_per_m_k": 1.06, "along_x_y_and_z_at_300_k_w_per_m_k": [1.17, 1.05, 0.966], "by_temperature_w_per_m_k": {"100 K": 0.424, "150 K": 0.653, "200 K": 0.828, "250 K": 0.96, "300 K": 1.06, "400 K": 1.2, "500 K": 1.29, "600 K": 1.34}, "notes_on_the_results": {"cautions": ["In this cell, halving or doubling the Gaussian changes the value at 100 K by 12%."]}}, "dielectric_response": {"method": "Perturbation theory in r²SCAN+rVV10 by our DFT code, on a shifted 2×2×2 mesh, with the ions' part from the harmonic modes at Γ. One soft mode can dominate that part in a cell.", "known_error": "These weren't themselves checked against measurements. In 356 oxide cells both constants were a median 2% above those of a method in VASP, whose static constant erred by about 25% against measured oxides. That one was 1.6 to 1.8 times too high for five of nine films with much La or Zr, and only 0.4 to 0.6 of the four highest measured constants, those of Nb₂O₅, SrTa₂O₆, LaLuO₃ and a bismuth borate.", "electronic_dielectric_constant": 3.09, "static_dielectric_constant": 6.18, "mean_born_charges_e": {"Al": 2.56, "N": -2.17, "O": -1.84, "Si": 3.21}}, "run_times": ["r²SCAN+rVV10 relaxation, perturbation theory with a field and Allen–Feldman sums in our DFT code (98 atoms): 444 s on 16 vCPUs (AMD EPYC)."]}